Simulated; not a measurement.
{"formula": "Ag5(AsO4)F2", "space_group": "Amm2", "property": "refractive index and optical absorption", "method": {"name": "r²SCAN by independent particles, moved to HSE06's gap, without excitons, local fields, phonons or spin–orbit coupling", "program": "dft", "known_error": "In our tests on 54 crystals with direct gaps over 1.2 eV, it missed the refractive index measured below the gap by 3% on average, while Abbe numbers were about a quarter too high, and absorption near the edge was often only half the measured."}, "notes": ["The onsets share the error of HSE06's gap. In our tests on 80 compounds of Cu or Ag, HSE06 missed the measured gap by 0.35 eV on average, and was usually too narrow.", "The remaining notes are on the crystal's structure and ground state.", "r²SCAN puts Cu's and Ag's filled d levels too high, so such a compound's gap is typically 0.8 to 1.5 eV too narrow, and can close."], "caution": "Some of these results are doubtful; see the notes after them.", "values": {"refractive_index_at_long_wavelengths": 2.05, "electronic_permittivity": 4.21, "refractive_index_at_589_nm": 2.2, "refractive_index_at_589_nm_by_polarisation": {"along a": 2.2, "along b": 2.19, "along c": 2.22}, "birefringence_at_long_wavelengths": 0.035, "birefringence_at_589_nm": 0.031, "abbe_number": null, "onset_of_direct_absorption_at_1_per_μm_eV": 2.18, "onset_above_band_gap_eV": 1.01, "onset_of_direct_absorption_at_10_per_μm_eV": 3.19, "direct_absorption_at_589_nm_per_μm": 0.88, "efficiency_of_an_ideal_solar_cell_0.5_μm_thick_by_direct_absorption_percent": 11.6}, "structure": {"cell": {"a": 6.999, "b": 8.876, "c": 5.589}, "sites": [["Ag", "2a", 0, 0, 0], ["Ag", "8f", 0.2524, 0.1676, 0.3994], ["As", "2b", 0.5, 0, 0.8868], ["O", "4c", 0.3073, 0, 0.0715], ["O", "4e", 0.5, 0.1576, 0.7152], ["F", "4d", 0, 0.1876, 0.6691]], "relaxed_in": "r²SCAN", "starting_structure": "a calculated one from the Alexandria database"}, "ground_state": {"method": "r²SCAN", "program": "dft", "energy_above_hull_meV_per_atom": 24, "magnetic_order": "none"}, "notes_on_the_results": {"notes": ["Every transition is moved up by 1.19 eV, which makes the least direct gap 1.52 eV, as in HSE06. The band gap in HSE06 is 1.17 eV, and without phonons nothing is absorbed between the two.", "The transition across r²SCAN's least direct gap, at Γ, is forbidden or nearly so: its Kane energy 2|p|²/m is under 0.01 eV. No transition at that point up to 3.0 eV higher has a mean Kane energy of 1 eV.", "Direct absorption that is under 1 per μm, but can still matter in a thick piece, begins at the least direct gap of 1.52 eV.", "Some polarisation reaches 1 per μm at 1.84 eV, and at 2.30 eV all of them do, a spread of 0.46 eV. By axis, it is first reached at 2.08 eV along a, 2.30 eV along b and 1.84 eV along c. In between, the strongest absorption falls back to 1.1 per μm, at 2.12 eV.", "Light of 589 nm lies above the direct gap, so the index there is the real part of a complex one, which we haven't tested and which can change fast with the wavelength. The mean index rises by 0.1088 from 656 to 486 nm, for an Abbe number of 11.0, which doesn't count, since the crystal absorbs at or near those wavelengths.", "Sunlight (AM1.5G) offers 41.3 mA/cm² above the band gap of 1.17 eV, of which a film 500 nm thick on a mirror, with no reflection at its front, absorbs 14.9 by direct transitions. With only the radiative loss of a perfect absorber with that gap, a film's efficiency would be 11.6%. With so indirect a gap a real film also absorbs with a phonon's help, as silicon does, and could be far more efficient. That is as uncertain as the absorption near the edge.", "The shift exceeds the gap that it corrects, so the strength of the absorption near the edge is uncertain."]}, "run_times": {"this_property": ["HSE06 single point with band energies (12 atoms, 90 k-points, bands at 3 k-points): 39 s on 16 vCPUs (AMD EPYC).", "r²SCAN single point with independent-particle optics, 2 runs (12 atoms, 360 k-points): 40 s (1 k-point for the optics, 15 empty bands) and 7.8 min (38 empty bands) on 4 vCPUs (AMD EPYC).", "Together these used 44 vCPU-minutes."]}}